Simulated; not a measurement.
{"material": "amorphous SiO₂/largely crystalline HfO₂ with an oxide layer of 50% Nd and 50% P", "family": "dipole layers between amorphous silica and largely crystalline hafnia", "design": {"dopant": "Nd", "codopant": "P", "share": 50}, "added_cations_1e14_per_cm2": {"Nd": 3.63, "P": 3.63}, "method": "Learned potentials made this structure. NEP89 quenched the two films, and PET-MAD relaxed them, and then, with every mass set to 25 u, melted the middle of the stack at 5000 K, held it at 3200 K for 4.5 ps, cooled it to 1400 K in 9 ps and then to 100 K, and relaxed it. r²SCAN in our DFT code at 500 eV (PAW, Γ point, dipole correction) then relaxed it for up to 12 steps, towards 0.12 eV/Å. Atoms tagged 0 stayed where the potentials put them, and those tagged 2 moved as one body. The undoped stacks' and crystalline oxides' values were calculated beforehand in our DFT code, with the same PAW files. A threshold shift is the vacuum step of a blank, which is the same stack with a layer of HfO₂, less this stack's. The learned potential is poor for open 4f shells, so it melted La in place of Nd, and only the DFT relaxation tells the two apart. There Nd is trivalent, with its 4f electrons held in the core, so their levels are left out of the gap. In trials with P alone, no chain of bonds joined the silica to the hafnia in 3 of 16 cells. The shift of such a cell is that of two separate faces with the oxide between them, and not of a bonded gate stack.", "check_against_measurements": "This method missed its check: for six elements, differences between mean shifts were 0.32 V off, where 0.25 was allowed and predicting no change gives 0.44. That supports a large change's direction, and not its size. The other quantities are unchecked. No measured shift was compared for Nd. No measured shift was compared for P.", "limits": "There is no silicon channel, gate metal or fixed charge, and the layer was put at the interface by hand. The potentials have no explicit long-range electrostatics. PET-MAD's energies favour large dipoles more than r²SCAN's do, so it probably exaggerates differences between layers. The slab's free faces can set its gap. The melt's height is fixed by an assumed volume for each oxide, which the added thickness mostly repeats.", "note": "This is one small glass. Its step scatters from glass to glass by 0.6 to 1.2 V, depending on the layer, so only the mean of many is a prediction. A state's shares are as our DFT code divides it among the atoms, and another division would give other shares.", "caution": "Some of these results are doubtful; see the notes after them.", "zero_of_the_shifts": "The blank only adds HfO₂ to HfO₂, which should shift nothing, yet its vacuum step lies 0.26 ± 0.05 V from that of the stack with no layer, for an unknown cause. So the zero of these shifts is unsure by about that much, and those from the blank were mostly more negative than the measured ones.", "threshold_shift_of_all_cells_V": {"mean": -0.519, "standard_error": 0.081, "cells": 128, "mean_from_the_stack_with_no_layer": -0.254}, "r2SCAN": {"vacuum_step_hafnia_less_silica_eV": -1.589, "slab_gap_eV": 3.793, "highest_filled_state_shares": {"Si": 0.0, "O": 0.94, "Hf": 0.03, "Nd": 0.02, "P": 0.0}, "lowest_empty_state_shares": {"Si": 0.0, "O": 0.42, "Hf": 0.58, "Nd": 0.0, "P": 0.0}, "threshold_shift_V": 0.737, "largest_force_left_eV_per_angstrom": 0.101, "dopants": {"Nd": {"effective_coordination_number": 4.77, "oxygen_bond_angstrom": 2.336, "share_of_its_oxygens_on_Si": 0.24, "share_of_its_oxygens_on_Hf": 0.35}, "P": {"effective_coordination_number": 3.93, "oxygen_bond_angstrom": 1.54, "share_of_its_oxygens_on_Si": 0.07, "share_of_its_oxygens_on_Hf": 0.4}}, "Si_O_Si_bridges": 45, "oxygens_on_one_Si": 6, "O_O_bonds": 0}, "structure_from_the_learned_potentials": {"cell_angstrom": [10.5, 10.5, 30.0], "elements": "Si O Si O O O O O O Si O O O O Si Si O Si O Si O O O O Si O Si Si O O Si O O Si Si Si O O O Si O Si O O O Si Si Si Si O O O O O O O O O O O Si Si O O Si O O Si O O O O O O O Hf Hf O O Hf O O O Hf O O Hf O Hf O O Hf O Hf O O Hf Hf O O Hf O O Hf O O O O Hf Hf Hf O O O O O Hf O Hf O O O O O O O O Hf Hf O O O Hf Hf Hf O O O O O O Hf Hf O Nd Nd O O O O O O O O P P P O Nd O O O P O Nd O O O", "tags": "000101000011010100011110011110011111011001010010000110010001110111100011112121111121212121212111112212112121222211122122222112111221221212221222111111111111111111111111", "positions_angstrom": [[9.522, 5.212, 6.558], [1.116, 10.161, 7.769], [8.882, 2.516, 6.552], [9.017, 1.736, 15.189], [2.77, 6.05, 5.726], [8.253, 3.305, 12.438], [8.828, 3.955, 5.774], [6.67, 3.954, 9.124], [2.35, 8.626, 5.844], [1.227, 9.735, 6.179], [0.213, 8.015, 12.909], [9.774, 5.57, 12.389], [7.623, 1.512, 6.284], [4.64, 8.155, 10.318], [9.323, 7.994, 6.498], [3.405, 4.413, 9.281], [2.025, 3.406, 5.463], [4.542, 7.228, 9.009], [2.175, 1.933, 7.514], [2.808, 0.34, 11.286], [8.467, 1.156, 10.774], [0.803, 1.84, 9.693], [2.618, 1.925, 11.619], [5.944, 7.46, 8.19], [6.15, 8.318, 6.81], [4.265, 10.304, 11.76], [0.405, 6.713, 11.979], [9.455, 7.691, 9.61], [2.769, 0.213, 9.655], [8.635, 5.38, 7.926], [1.447, 2.0, 6.057], [6.658, 9.837, 10.499], [6.198, 2.278, 11.116], [8.489, 0.449, 14.346], [9.523, 4.086, 11.782], [1.487, 2.792, 10.847], [1.71, 0.561, 5.336], [4.279, 3.095, 9.572], [9.656, 10.391, 13.323], [3.375, 7.465, 6.294], [9.518, 6.581, 5.716], [7.566, 1.885, 11.928], [7.717, 8.217, 6.39], [4.327, 5.725, 9.617], [3.365, 7.484, 7.92], [2.111, 4.739, 6.44], [0.593, 9.618, 13.211], [8.258, 4.146, 8.901], [6.875, 0.624, 7.451], [3.033, 4.495, 7.735], [9.944, 7.774, 8.004], [7.346, 0.986, 13.245], [0.348, 3.203, 11.903], [5.924, 9.937, 6.903], [8.842, 2.826, 8.149], [9.336, 9.245, 10.154], [4.935, 7.755, 5.839], [0.576, 4.932, 6.938], [10.242, 9.147, 5.81], [0.247, 7.054, 10.409], [8.136, 10.285, 9.942], [5.803, 2.649, 9.581], [5.98, 1.523, 8.443], [8.104, 6.987, 10.165], [5.395, 9.216, 11.325], [9.067, 4.306, 10.26], [7.847, 9.809, 15.321], [1.67, 0.915, 8.666], [10.326, 1.927, 6.18], [8.086, 10.448, 8.296], [2.09, 4.157, 10.19], [1.563, 10.068, 11.975], [9.908, 2.42, 18.104], [2.737, 10.205, 18.855], [1.496, 4.812, 24.659], [8.422, 1.498, 19.28], [8.501, 6.258, 23.129], [10.462, 5.535, 19.039], [0.7, 3.973, 15.959], [10.044, 9.526, 20.804], [1.835, 6.6, 17.267], [1.563, 5.547, 21.098], [6.744, 2.422, 22.653], [10.098, 4.54, 20.617], [1.489, 2.369, 24.597], [6.289, 8.137, 18.609], [3.245, 3.665, 24.236], [7.193, 7.159, 16.276], [6.746, 3.672, 24.24], [8.465, 5.731, 21.113], [4.999, 10.063, 24.656], [3.086, 4.01, 20.771], [10.243, 7.664, 22.638], [1.3, 1.408, 19.137], [8.473, 3.369, 20.199], [10.212, 0.22, 19.193], [9.52, 3.272, 16.331], [4.996, 6.495, 18.595], [6.749, 10.392, 22.843], [8.502, 10.07, 24.654], [6.788, 4.542, 20.567], [3.249, 5.136, 22.844], [1.121, 8.316, 20.317], [7.873, 8.98, 17.223], [10.246, 10.391, 22.832], [8.614, 0.686, 21.076], [3.244, 2.415, 22.648], [3.252, 5.155, 19.103], [4.999, 1.006, 23.134], [10.249, 8.918, 24.222], [1.497, 1.003, 23.121], [10.238, 2.418, 22.642], [1.59, 0.398, 21.001], [1.199, 3.081, 20.222], [8.411, 8.582, 20.462], [8.497, 2.376, 24.605], [4.999, 6.254, 23.132], [5.558, 6.583, 20.835], [3.25, 8.917, 24.226], [6.759, 7.67, 22.647], [3.252, 7.663, 22.643], [3.251, 10.388, 22.835], [4.993, 4.815, 24.664], [7.578, 0.206, 18.108], [3.662, 9.61, 16.501], [1.498, 7.622, 24.592], [4.967, 9.735, 20.938], [1.658, 6.624, 19.22], [6.447, 8.403, 20.631], [8.509, 7.626, 24.604], [6.748, 5.142, 22.85], [9.68, 8.504, 17.402], [8.497, 1.01, 23.127], [1.498, 6.249, 23.125], [3.04, 9.254, 20.708], [4.992, 2.372, 24.61], [4.965, 4.046, 21.203], [5.004, 7.622, 24.602], [8.498, 4.82, 24.661], [10.248, 5.136, 22.84], [3.497, 7.722, 19.515], [6.754, 8.92, 24.232], [10.244, 3.666, 24.232], [1.5, 10.063, 24.647], [5.051, 7.917, 15.074], [6.635, 6.256, 11.812], [8.094, 4.739, 16.032], [4.399, 5.855, 12.504], [2.856, 4.666, 14.096], [4.681, 3.26, 17.437], [6.405, 5.155, 18.791], [4.536, 6.421, 16.661], [1.895, 6.088, 12.226], [5.904, 8.356, 12.59], [3.363, 0.179, 17.491], [3.083, 5.906, 13.263], [4.879, 2.293, 18.563], [4.765, 0.818, 17.904], [0.629, 7.809, 15.772], [6.937, 6.041, 14.144], [3.03, 7.156, 14.183], [1.293, 9.649, 14.628], [7.915, 6.124, 15.352], [9.274, 6.648, 14.964], [2.85, 4.57, 16.455], [6.221, 2.347, 19.292], [2.342, 1.312, 17.213], [3.647, 2.317, 19.541]]}, "structure_after_r2SCAN": {"cell_angstrom": [10.5, 10.5, 30.0], "elements": "Si O Si O O O O O O Si O O O O Si Si O Si O Si O O O O Si O Si Si O O Si O O Si Si Si O O O Si O Si O O O Si Si Si Si O O O O O O O O O O O Si Si O O Si O O Si O O O O O O O Hf Hf O O Hf O O O Hf O O Hf O Hf O O Hf O Hf O O Hf Hf O O Hf O O Hf O O O O Hf Hf Hf O O O O O Hf O Hf O O O O O O O O Hf Hf O O O Hf Hf Hf O O O O O O Hf Hf O Nd Nd O O O O O O O O P P P O Nd O O O P O Nd O O O", "tags": "000101000011010100011110011110011111011001010010000110010001110111100011112121111121212121212111112212112121222211122122222112111221221212221222111111111111111111111111", "positions_angstrom": [[9.522, 5.212, 6.558], [1.116, 10.161, 7.769], [8.882, 2.516, 6.552], [9.206, 1.642, 15.031], [2.77, 6.05, 5.726], [8.28, 3.334, 12.402], [8.828, 3.955, 5.774], [6.67, 3.954, 9.124], [2.35, 8.626, 5.844], [1.227, 9.735, 6.179], [0.35, 7.98, 12.862], [9.91, 5.557, 12.308], [7.623, 1.512, 6.284], [4.652, 8.168, 10.302], [9.323, 7.994, 6.498], [3.406, 4.408, 9.278], [2.025, 3.406, 5.463], [4.542, 7.228, 9.009], [2.175, 1.933, 7.514], [2.883, 0.339, 11.24], [8.482, 1.2, 10.72], [0.807, 1.814, 9.705], [2.66, 1.912, 11.608], [5.944, 7.46, 8.19], [6.15, 8.318, 6.81], [4.342, 10.318, 11.724], [0.521, 6.705, 11.892], [9.501, 7.725, 9.603], [2.83, 0.247, 9.608], [8.635, 5.38, 7.926], [1.447, 2.0, 6.057], [6.701, 9.836, 10.477], [6.206, 2.288, 11.113], [8.601, 0.39, 14.197], [9.574, 4.078, 11.75], [1.511, 2.764, 10.849], [1.71, 0.561, 5.336], [4.283, 3.094, 9.563], [9.718, 10.344, 13.122], [3.375, 7.465, 6.294], [9.518, 6.581, 5.716], [7.594, 1.912, 11.893], [7.717, 8.217, 6.39], [4.331, 5.721, 9.589], [3.365, 7.484, 7.92], [2.111, 4.739, 6.44], [0.672, 9.608, 13.119], [8.258, 4.146, 8.901], [6.875, 0.624, 7.451], [3.033, 4.495, 7.735], [9.944, 7.774, 8.004], [7.409, 0.977, 13.186], [0.365, 3.152, 11.906], [5.924, 9.937, 6.903], [8.842, 2.826, 8.149], [9.384, 9.275, 10.151], [4.935, 7.755, 5.839], [0.576, 4.932, 6.938], [10.242, 9.147, 5.81], [0.319, 7.084, 10.343], [8.174, 10.302, 9.934], [5.804, 2.648, 9.579], [5.98, 1.523, 8.443], [8.158, 7.013, 10.128], [5.447, 9.208, 11.294], [9.094, 4.314, 10.24], [7.977, 9.717, 15.139], [1.67, 0.915, 8.666], [10.326, 1.927, 6.18], [8.086, 10.448, 8.296], [2.087, 4.135, 10.18], [1.65, 10.028, 11.889], [10.234, 2.32, 17.821], [3.073, 10.103, 18.47], [1.821, 4.701, 24.288], [8.732, 1.382, 18.949], [8.826, 6.146, 22.757], [10.774, 5.382, 18.674], [0.975, 3.854, 15.689], [10.361, 9.409, 20.434], [2.115, 6.492, 16.918], [1.878, 5.437, 20.735], [7.069, 2.31, 22.282], [10.413, 4.414, 20.263], [1.814, 2.257, 24.225], [6.542, 8.025, 18.288], [3.57, 3.553, 23.864], [7.404, 7.064, 16.023], [7.071, 3.56, 23.868], [8.793, 5.63, 20.747], [5.324, 9.951, 24.284], [3.406, 3.898, 20.401], [10.568, 7.553, 22.266], [1.596, 1.304, 18.768], [8.78, 3.242, 19.899], [10.528, 0.1, 18.832], [9.793, 3.21, 16.083], [5.299, 6.355, 18.258], [7.074, 10.28, 22.471], [8.827, 9.958, 24.282], [7.112, 4.44, 20.212], [3.574, 5.024, 22.472], [1.438, 8.21, 19.953], [8.16, 8.831, 16.999], [10.57, 10.279, 22.46], [8.929, 0.554, 20.724], [3.569, 2.303, 22.276], [3.546, 5.037, 18.728], [5.324, 0.894, 22.762], [10.574, 8.807, 23.85], [1.822, 0.891, 22.749], [10.562, 2.307, 22.27], [1.906, 0.29, 20.629], [1.527, 2.958, 19.878], [8.73, 8.458, 20.071], [8.822, 2.265, 24.234], [5.324, 6.142, 22.761], [5.871, 6.476, 20.49], [3.575, 8.805, 23.854], [7.084, 7.558, 22.275], [3.577, 7.551, 22.272], [3.576, 10.276, 22.464], [5.318, 4.703, 24.292], [7.845, 0.038, 17.896], [3.995, 9.54, 16.117], [1.823, 7.51, 24.22], [5.279, 9.626, 20.587], [1.954, 6.513, 18.863], [6.766, 8.302, 20.283], [8.833, 7.514, 24.232], [7.073, 5.03, 22.478], [9.977, 8.371, 17.127], [8.822, 0.898, 22.756], [1.823, 6.137, 22.753], [3.357, 9.143, 20.325], [5.317, 2.26, 24.238], [5.283, 3.941, 20.84], [5.329, 7.511, 24.23], [8.823, 4.708, 24.289], [10.572, 5.024, 22.468], [3.799, 7.599, 19.164], [7.079, 8.808, 23.86], [10.569, 3.554, 23.86], [1.825, 9.951, 24.275], [5.283, 7.896, 14.882], [6.728, 6.254, 11.716], [8.331, 4.645, 15.777], [4.538, 5.853, 12.298], [3.025, 4.715, 13.913], [4.968, 3.189, 17.063], [6.748, 5.056, 18.442], [4.788, 6.269, 16.349], [2.032, 6.117, 12.084], [5.985, 8.326, 12.537], [3.679, 0.107, 17.115], [3.249, 5.953, 13.086], [5.197, 2.212, 18.173], [5.082, 0.745, 17.505], [0.856, 7.678, 15.488], [7.178, 5.945, 13.904], [3.237, 7.217, 13.977], [1.322, 9.674, 14.555], [8.144, 6.031, 15.118], [9.497, 6.573, 14.759], [3.135, 4.483, 16.193], [6.546, 2.265, 18.883], [2.65, 1.223, 16.838], [3.98, 2.222, 19.171]]}, "notes_on_the_results": {"known_limit": "Where our DFT code holds a lanthanide's 4f shell in the core, it uses pslibrary's PAW files with an added f projector. That projector was set by agreement with VASP, so a repeat in VASP isn't wholly independent. "}, "run_times": ["melt and quench of 2 cells with the learned potential PET-MAD, 64 runs (168 atoms): 2,090 to 5,038 s each on 4 vCPUs (AMD EPYC, Intel Xeon).", "r²SCAN relaxation in our DFT code, 128 runs (168 atoms): 156 to 801 s each on 16 vCPUs (AMD EPYC, Intel Xeon).", "HSE06 single point in our DFT code, 4 runs (168 atoms): 459 to 855 s each on 16 vCPUs (AMD EPYC, Intel Xeon)."]}